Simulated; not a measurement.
{"formula": "Ra3SrZn2W2O12", "space_group": "R3m", "property": "orbital make-up of the electronic states", "method": {"name": "r²SCAN, with Löwdin's projections of the states", "program": "our DFT code", "known_error": "In our tests on 61 crystals, our DFT code and VASP agreed within 0.05 eV on a centre and 1 point on a share nine times in ten, but another choice of orbitals often changes a share by 10 to 60% of itself, and typically moves a centre by 0.1 eV, or by 0.3 for an early metal's d and 0.7 for a metal's p."}, "notes": ["Our DFT code projects the states on free atoms' orbitals, made orthogonal by Löwdin's method, and our own script averages over energy, so counts and shares are approximate.", "A shell's centre is the mean energy of the middle 80% of its filled states, over all its element's atoms, and its marks are the means around their 10% and 90% points. Its count includes its share of the bonds, so a formally empty shell has one too.", "What a shell has below the lowest energy that is counted, as in the 2s bands of N, O and F, is left out, so its count can be short.", "In our tests against measurement (in arXiv:1505.05245 and arXiv:2007.11150), r²SCAN put the d states of Zn and Cd 1.6 to 3.2 eV too high.", "Energies are from the valence-band top, and states are counted down to −12 eV, or −17 for Zn 3d. A shell may have gaps between its marks, so its centre is a mean and needn't be a level. Weight in a distant band can pull a mark far out, and the centre too.", "The shares of the highest filled and the lowest empty state are means over any states that are degenerate with them. Those within 0.3 eV can differ, since a flatter band nearby can outweigh that state.", "The rest of the states lies in shells that aren't named, such as most elements' outer s, or in no orbital, as between the atoms. Most metals' empty p shells aren't projected on, so their neighbours' counts and shares take in part of that weight.", "The empty d shells of Ra and Sr are projected on for the shares, and not for the counts.", "The d shells of Ra and Sr are wide enough to take in part of the neighbours' states, so their weight in the filled states can be too high.", "These states are calculated without spin–orbit coupling, which would split W 5d.", "The remaining notes are on the crystal's structure and ground state.", "Nearly all the compounds of Ra from which the hull is built are copies of like elements' compounds, so a missing competing phase is likelier than usual.", "In a wide-gap oxide of Ti, V, Nb, Ta, Mo or W, the gap in r²SCAN is typically 0 to 15% below the measured edge of absorption, by our tests."], "values": {"filled_shells": {"Zn 3d": {"electrons_per_atom": 10.0, "centre_eV": -4.38, "lower_mark_eV": -5.2, "upper_mark_eV": -2.4}, "W 5d": {"electrons_per_atom": 3.1, "centre_eV": -3.89, "lower_mark_eV": -5.9, "upper_mark_eV": -2.7}, "O 2p": {"electrons_per_atom": 5.1, "centre_eV": -1.95, "lower_mark_eV": -4.9, "upper_mark_eV": -0.3}}, "shares_within_0.3_eV_of_the_valence_band_top_percent": {"O 2p": 93, "Zn 3d": 3, "Ra 6d": 1, "the rest": 3}, "shares_within_0.3_eV_of_the_conduction_band_bottom_percent": {"W 5d": 63, "O 2p": 23, "Ra 6d": 6, "Sr 4d": 3, "the rest": 4}, "shares_of_the_highest_filled_state_percent": {"O 2p": 89, "Zn 3d": 8, "the rest": 4}, "shares_of_the_lowest_empty_state_percent": {"W 5d": 67, "O 2p": 17, "Ra 6d": 9, "Sr 4d": 3, "Zn 3d": 1, "the rest": 4}}, "structure": {"cell": {"a": 5.784, "c": 28.283}, "sites": [["Ra", "3a", 0, 0, 0], ["Ra", "3a", 0, 0, 0.2499], ["Ra", "3a", 0, 0, 0.4997], ["Sr", "3a", 0, 0, 0.7496], ["Zn", "3a", 0, 0, 0.3754], ["Zn", "3a", 0, 0, 0.8739], ["W", "3a", 0, 0, 0.1236], ["W", "3a", 0, 0, 0.6263], ["O", "9b", 0.1571, 0.8429, 0.5864], ["O", "9b", 0.1578, 0.8422, 0.0849], ["O", "9b", 0.174, 0.826, 0.8293], ["O", "9b", 0.1775, 0.8225, 0.333]], "relaxed_in": "r²SCAN", "starting_structure": "a guess, made by putting other elements into another crystal's structure, with its cell estimated from like compounds, by learned potentials and a fit to DFT's volumes"}, "ground_state": {"method": "r²SCAN", "program": "our DFT code", "energy_above_hull_meV_per_atom": 31, "magnetic_order": "none"}, "run_times": {"this_property": ["Our DFT code, r²SCAN single point with density of states, 2 runs (20 atoms, 5×5×5 k-mesh, 11×11×11 k-mesh for the density of states): 1.7 to 1.8 min each on 16 vCPUs (Intel Xeon).", "Of these, the runs added for the analysis of the shells (methods run: r²SCAN) used 29 vCPU-minutes.", "Of these, the runs added for the analysis of the band edges (methods run: r²SCAN) used 27 vCPU-minutes.", "A calculation may also rest on runs that weren't added for it."]}}